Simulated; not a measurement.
{"formula": "TiMnRhGa", "space_group": "I-4m2", "property": "magnetic ordering temperature, exchange couplings and magnons", "method": {"name": "r²SCAN linear response, with a classical Monte Carlo", "program": "The DFT code and UppASD 6.0.2"}, "notes": ["The spins are turned slightly, with all the electrons free to relax, and the energy is mapped on E = −Σ J e·e over pairs of unit vectors, so a positive J favours parallel spins.", "The Curie–Weiss temperature is much rougher than an ordering temperature, and can have the wrong sign where couplings compete.", "A coupling's neighbours are the number of such pairs that an atom of its first site has, on average.", "With the same couplings, quantum spins S would have mean-field and Curie–Weiss temperatures (S + 1)/S times as large as these classical ones.", "The remaining notes are on the crystal's structure and ground state.", "r²SCAN can choose the wrong magnetic order, or give one to a crystal that really has none."], "caution": "Some of these results are doubtful; see the notes after them.", "values": {"neel_temperature_K": 421, "mean_field_temperature_K": 556, "curie_weiss_temperature_K": -759, "model_keeps_the_order": true, "magnon_bandwidth_meV": 91, "mean_spins_with_what_they_induce_μB": {"Mn": 4.05}, "chief_couplings": [{"pair": "Mn–Mn", "distance_Å": 4.28, "neighbours": 8, "spins": "half opposed", "J_meV": -16.6}, {"pair": "Mn–Mn", "distance_Å": 4.42, "neighbours": 4, "spins": "opposed", "J_meV": -16.3}, {"pair": "Mn–Mn", "distance_Å": 5.85, "neighbours": 2, "spins": "opposed", "J_meV": -14.2}, {"pair": "Mn–Mn", "distance_Å": 6.26, "neighbours": 4, "spins": "parallel", "J_meV": 8.4}, {"pair": "Mn–Mn", "distance_Å": 7.33, "neighbours": 8, "spins": "parallel", "J_meV": 1.3}, {"pair": "Mn–Mn", "distance_Å": 7.58, "neighbours": 8, "spins": "parallel", "J_meV": -1.2}, {"pair": "Mn–Mn", "distance_Å": 7.58, "neighbours": 8, "spins": "opposed", "J_meV": -0.3}]}, "structure": {"cell": {"a": 4.423, "c": 5.845}, "sites": [["Ti", "2a", 0, 0, 0], ["Mn", "2c", 0, 0.5, 0.25], ["Rh", "2d", 0, 0.5, 0.75], ["Ga", "2b", 0, 0, 0.5]], "relaxed_in": "r²SCAN", "starting_structure": "a calculated one from the Open Quantum Materials Database"}, "ground_state": {"method": "r²SCAN", "program": "dft", "energy_above_hull_meV_per_atom": 28, "magnetic_order": "antiferromagnetic"}, "notes_on_the_results": {"notes": ["In this calculation it is an insulator, with a gap of 0.22 eV. That is judged on a k-mesh, between whose points so narrow a gap may close.", "All of one atom's couplings add up to: Mn +145 meV. In such a sum each counts as positive where it favours this order. The model fades them out between 7 and 14 Å, and each sum is of the faded ones, though the chief couplings are given whole. In the model, parallel spins lie 170 meV per spin above this order, with the structure held.", "In the model this order is stable against every small turn, so no spiral, canting or other order lies lower. But the DFT code, with all the couplings that its k-mesh gives and none faded out, warned that the order is unstable. So it is doubtful that the order holds, though the model keeps it.", "Couplings that oppose this order cancel 35% of those that favour it. The Monte Carlo's figure is sensitive to errors in that share.", "The magnons are from linear spin-wave theory without anisotropy, and a softer mode lies below the long waves, so no speed is given for them.", "The response is on a k-mesh of 147 points, with a smearing of 0.05 eV.", "For Cr, Mn, Fe and Ni, r²SCAN's couplings are usually too strong (judging by Alaei et al., arXiv:2504.15764). Classical spins order too low, which partly hides that in the temperature.", "The remaining notes are on the crystal's structure and ground state.", "The crystal's relaxation began in space group F-43m with 4 atoms in the primitive cell, and didn't keep that symmetry.", "Calculated moments can open a gap as narrow as this crystal's in one that is really a metal, as r²SCAN's do in TaSe₂, though a real gap may also be wider."]}, "run_times": {"this_property": ["r²SCAN single point (16 atoms, 75 k-points, spin-polarised, light settings): 22 s on 4 vCPUs (AMD EPYC).", "r²SCAN single point with exchange couplings (16 atoms, 147 k-points, spin-polarised): 5.4 min on 16 vCPUs (Intel Xeon).", "UppASD, classical Heisenberg Monte Carlo temperature scan with the model's ground state and spin waves (4 spins and 400 couplings per cell, supercells of some thousands of spins): 2.8 min on 2 vCPUs (AMD EPYC).", "Together these used 93 vCPU-minutes."]}}